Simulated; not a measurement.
{"formula": "Y4Te2SeS4", "space_group": "C2/m", "property": "lattice thermal conductivity", "of": {"temperature_K": 600}, "method": {"name": "the phonons' Boltzmann equation with three-phonon, four-phonon and isotope scattering, and wave-like tunnelling between branches, on forces from r²SCAN+rVV10", "program": "The DFT code, phono3py 4.13 and FourPhonon 1.3, with our own scripts for the force constants", "known_error": "In our test of r²SCAN near 300 K on 7 crystals with such strongly damped phonons, it was typically a factor of 1.4 from the measured value, and mostly too low."}, "notes": ["The crystal is taken as perfectly ordered, and any mixing of its elements on one kind of site, as in a solid solution, would usually lower the conductivity, and greatly if their masses differ widely.", "The conductivity is a mean over directions, for the perfect lattice as it is at 0 K, whether or not that survives to this temperature.", "The force constants were fitted to the forces in 128 randomly displaced supercells, with Born charges found by perturbation theory with r²SCAN.", "The strongest bonds set the cubic forces' share, which says little of a loosely held atom.", "The carriers' medians are weighted by the heat that each mode carries, and that of the free path needn't be the product of the other two. These medians follow whichever modes still carry the heat, so more scattering can raise them.", "Branches are counted from the lowest at each wavevector.", "The phonons' mesh has 810 wavevectors, and a listed mode's share of the heat is that of all its equivalent wavevectors together. The modes nearest Γ also stand for the longer waves that the mesh misses, so their shares, and those of the lowest frequencies, depend on the mesh. The four-phonon rates are sampled at random, so the lifetime and share of a mode that is scattered mostly that way can be far off.", "Tunnelling between branches is in the conductivity, and is left out of the shares of the heat and of the medians.", "Wavevectors q are in the reciprocal axes of the conventional cell.", "The values leave out spin–orbit coupling.", "The remaining notes are on the crystal's structure and ground state.", "The gap in r²SCAN+rVV10 is typically 20 to 30% too narrow, by our tests."], "caution": "Some of these results are doubtful; see the notes after them.", "structure": {"cell": {"a": 6.665, "b": 13.548, "c": 6.665, "beta": 104.45}, "sites": [["Y", "8j", 0.2492, 0.3429, 0.7493], ["Te", "4i", 0.3673, 0, 0.6321], ["Se", "2a", 0, 0, 0], ["S", "4g", 0, 0.2868, 0], ["S", "4h", 0, 0.2128, 0.5]], "relaxed_in": "r²SCAN+rVV10", "starting_structure": "a calculated one, made by putting other elements into a structure from the Materials Project or the Crystallography Open Database and relaxing it with the learned potential PET-OMat"}, "values": {"conductivity_W_per_m_K": 1.5, "conductivity_by_axis_W_per_m_K": {"a": 1.5, "b": 1.4, "c": 1.5}, "principal_conductivities_W_per_m_K": [1.4, 1.4, 1.6], "isotopically_pure_conductivity_W_per_m_K": 1.5, "conductivity_in_100_nm_grains_W_per_m_K": 1.2, "conductivity_by_axis_within_one_100_nm_grain_W_per_m_K": {"a": 1.3, "b": 1.0, "c": 1.3}, "frequency_below_which_heat_is_carried_in_100_nm_grains_cm-1": {"50%": 60, "90%": 255}, "percent_of_heat_by_the_lowest_three_branches_in_100_nm_grains": 49, "lattice_thermal_diffusivity_mm2_per_s": 0.94, "isochoric_heat_capacity_MJ_per_m3_K": 1.54, "heat_carriers": {"median_free_path_nm": 11, "median_speed_km_per_s": 2.3, "median_lifetime_ps": 4.7, "percent_of_heat_capacity_that_carries_half_the_heat": 1.2}, "frequency_below_which_heat_is_carried_cm-1": {"50%": 47, "90%": 244}, "percent_of_heat_by_frequency_cm-1": {"0 to 50": 52, "50 to 100": 24, "100 to 150": 9, "150 to 200": 4, "200 to 250": 3, "250 to 300": 7, "over 300": 2}, "percent_of_heat_by_branch": {"1": 19, "2": 22, "3": 17, "4": 9, "5": 1, "6": 1, "7 to 33": 31}, "modes_that_carry_the_most_heat": [{"branch": 1, "at": "q = (0, 1/5, 1/9)", "equivalent_wavevectors": 4, "frequency_cm-1": 19, "speed_km_per_s": 2.4, "lifetime_ps": 68, "percent_of_heat": 3.5}, {"branch": 1, "at": "q = (1/9, 1/5, 0)", "equivalent_wavevectors": 4, "frequency_cm-1": 19, "speed_km_per_s": 2.5, "lifetime_ps": 61, "percent_of_heat": 3.2}, {"branch": 3, "at": "q = (0, 1/5, 0)", "equivalent_wavevectors": 2, "frequency_cm-1": 23, "speed_km_per_s": 4.5, "lifetime_ps": 33, "percent_of_heat": 3.1}, {"branch": 2, "at": "q = (1/9, 0, −1/9)", "equivalent_wavevectors": 2, "frequency_cm-1": 18, "speed_km_per_s": 2.4, "lifetime_ps": 64, "percent_of_heat": 2.0}, {"branch": 2, "at": "q = (1/9, 0, 0)", "equivalent_wavevectors": 2, "frequency_cm-1": 15, "speed_km_per_s": 2.6, "lifetime_ps": 53, "percent_of_heat": 2.0}, {"branch": 2, "at": "q = (0, 0, 1/9)", "equivalent_wavevectors": 2, "frequency_cm-1": 16, "speed_km_per_s": 2.7, "lifetime_ps": 48, "percent_of_heat": 1.8}, {"branch": 3, "at": "q = (0, 0, 1/9)", "equivalent_wavevectors": 2, "frequency_cm-1": 26, "speed_km_per_s": 4.3, "lifetime_ps": 16, "percent_of_heat": 1.6}, {"branch": 3, "at": "q = (1/9, 0, 0)", "equivalent_wavevectors": 2, "frequency_cm-1": 26, "speed_km_per_s": 4.3, "lifetime_ps": 16, "percent_of_heat": 1.6}], "heat_capacity_weighted_anharmonic_linewidth_percent_of_frequency": 4.2, "that_linewidth_without_four_phonon_scattering_percent": 2.5, "cubic_forces_at_classical_thermal_displacements_percent_of_harmonic": 25, "four_phonon_percent_of_heat_carrying_phonons_scattering": 20, "tunnelling_percent_of_conductivity": 14}, "ground_state": {"method": "r²SCAN+rVV10", "program": "dft", "energy_above_hull_meV_per_atom": 11, "magnetic_order": "none"}, "notes_on_the_results": {"notes": ["The direction of the lowest principal value lies along b.", "The conductivity would be 29% higher without four-phonon scattering, and unchanged in the relaxation-time approximation.", "Our own correction for the longest sound waves, which phono3py's mesh samples poorly, gives 10% of the conductivity.", "The grains' walls are taken to scatter every phonon. The conductivity in grains includes 0.20 W/(m K) of tunnelling, which was calculated again with the walls' scattering added to the modes' widths. The values by axis within one grain include tunnelling.", "Tunnelling isn't calculated again for the mean values without four-phonon scattering and with one isotope of each element, but is held at 0.20 W/(m K).", "By the fitted force constants, the lowest optical mode at Γ is 43 cm⁻¹, with 86% of its kinetic energy on Se and 13% on Te; and the lowest mode of the waves that double the cell, at q = (1/2, 1/2, 1/2), is 33 cm⁻¹, with 61% of its kinetic energy on Se and 26% on Te. Under 40 cm⁻¹ the fit can be off by tens of cm⁻¹, and can hide a weak instability. A mode can be low because its atoms are heavy, so these shares needn't show which atom is held most loosely.", "At 600 K its phonons are strongly damped. Heat then also shifts their frequencies, which is left out, and can change the value by a third or more.", "A separate calculation of its harmonic spectrum, by frozen waves, found no imaginary mode at its own wavevectors."]}, "run_times": {"this_property": ["Drawing of randomly displaced supercells: 1 s on 4 vCPUs (Intel Xeon).", "r²SCAN+rVV10 single point, 132 runs: from 7 s (33 atoms, 12 k-points) to 24 s (55 atoms, 12 k-points) on 16 vCPUs (AMD EPYC), summing to 30 min.", "r²SCAN DFPT permittivity and Born charges with their ground state (11 atoms, 60 k-points, 6×6×6 k-mesh for the density and further k-points of its own for the field's response): 73 s on 16 vCPUs (AMD EPYC).", "phono3py and FourPhonon, phonon Boltzmann transport with three-phonon scattering and randomly sampled four-phonon processes, after a fit of force constants to given forces (11 atoms, 810 three-phonon q-points): 6.3 min on 16 vCPUs (AMD EPYC).", "Together these used 9.9 vCPU-hours."]}}